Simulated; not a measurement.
{"material": "amorphous Zr₀.₆Y₀.₄O₁.₈ on GaN", "family": "amorphous insulators on GaN and silicon carbide", "design": {"channel": "GaN", "host": "Zr", "guest": "Y", "share": 0.4, "nitrogen": 0}, "what": "one periodic stack of amorphous Zr₀.₆Y₀.₄O₁.₈ and GaN(0001), with two interfaces", "formula": "Ga120Y14Zr21H18N120O72", "method": "Quenched from the melt with the learned potential PET-MAD, and partly relaxed in r²SCAN with the channel's inner planes held. The barriers use this stack's line-up, HSE06 edges for the channel, and dielectric-dependent PBE0 edges for the vibrating glass. The channel is two mirrored halves, whose backs are capped with hydrogen and face each other across a gap.", "check_against_measurements": {"summary": "Barriers for holes were compared with 18 photoemission values from three groups, mostly of simple oxides on GaN. A change of insulator within one group's values was 0.63 eV off, against 1.03 eV for predicting no change, but among the metal oxides alone it was hardly better than predicting no change. Barriers for electrons failed the same check (1.6 eV off, no better than no change), and oxynitrides, the interface's own dipole and the other properties are unchecked.", "properties": {"barrier for holes": {"bar": "missed, with an error in a change of 0.63 eV, where 0.5 was allowed and predicting no change gives 1.03", "least_change_taken_as_resolved": "0.65 eV"}}, "failed": {"barrier for electrons": "an error in a change of 1.63 eV, against a bar of 0.50 and 1.60 for predicting no change"}}, "caveats": ["The hybrid's gaps of these glasses can miss those of real films by about 2 eV either way. Silica's is 9.9 eV against a measured 8.9 (Afanas'ev and Stesmans, 2000), and MgO's barriers on GaN are 2.3 eV for holes and 0.1 for electrons, against a measured 1.2 and 2.8 (Supardan and colleagues, 2019)."], "caution": "Some of these results are doubtful; see the notes after them.", "against_photoemission": "This very pair wasn't compared. In the check's ZrO₂ on GaN, the insulator's conduction edge over the channel's valence edge is 0.32 eV below one group's measured value, and the barrier for holes is 0.75 eV above one group's measured value. This design may miss by another amount.", "quench_ps": 13.8, "barriers_ev": {"electrons": 1.273, "holes": 1.263}, "r2scan_gap_at_one_k_point_ev": 2.296, "largest_force_left_ev_angstrom": 0.069, "structure_from_learned_potential": {"lattice_angstrom": [[9.567, 5.524, 0.0], [-9.567, 5.524, 0.0], [0.0, 0.0, 45.002]], "sites_fractional": [["Ga", 0.0066, 0.4991, 0.6228], ["Ga", 0.1628, 0.8301, 0.6222], ["Ga", 0.0056, 0.0054, 0.6216], ["Ga", 0.1719, 0.3357, 0.6215], ["Ga", 0.3402, 0.6755, 0.6238], ["Ga", 0.3335, 0.1635, 0.6249], ["Ga", 0.5025, 0.4984, 0.6248], ["Ga", 0.6684, 0.8338, 0.6244], ["Ga", 0.5036, 0.0053, 0.6213], ["Ga", 0.6676, 0.3329, 0.624], ["Ga", 0.8331, 0.6706, 0.6222], ["Ga", 0.8351, 0.1667, 0.6235], ["N", 0.1707, 0.6667, 0.6085], ["N", 0.3319, 0.9981, 0.609], ["N", 0.1721, 0.1699, 0.6084], ["N", 0.3391, 0.5063, 0.61], ["N", 0.5056, 0.838, 0.6093], ["N", 0.4997, 0.3305, 0.6098], ["N", 0.6649, 0.6664, 0.6092], ["N", 0.8343, 0.9996, 0.6094], ["N", 0.671, 0.1706, 0.6082], ["N", 0.8371, 0.502, 0.6107], ["N", 0.0, 0.8358, 0.6081], ["N", 0.0023, 0.3316, 0.6089], ["Ga", 0.1678, 0.6668, 0.5655], ["Ga", 0.333, 0.0003, 0.5658], ["Ga", 0.1678, 0.167, 0.5654], ["Ga", 0.335, 0.5016, 0.5662], ["Ga", 0.5011, 0.8337, 0.5658], ["Ga", 0.4996, 0.3328, 0.5664], ["Ga", 0.6661, 0.6667, 0.5659], ["Ga", 0.8331, 0.9999, 0.5659], ["Ga", 0.6675, 0.1676, 0.5655], ["Ga", 0.8336, 0.4996, 0.5663], ["Ga", 0.0001, 0.8335, 0.5652], ["Ga", 0.0001, 0.3328, 0.5656], ["N", 0.0, 0.5, 0.5515], ["N", 0.1667, 0.8333, 0.5515], ["N", 0.0, 0.0, 0.5515], ["N", 0.1667, 0.3333, 0.5515], ["N", 0.3333, 0.6667, 0.5515], ["N", 0.3333, 0.1667, 0.5515], ["N", 0.5, 0.5, 0.5515], ["N", 0.6667, 0.8333, 0.5515], ["N", 0.5, 0.0, 0.5515], ["N", 0.6667, 0.3333, 0.5515], ["N", 0.8333, 0.6667, 0.5515], ["N", 0.8333, 0.1667, 0.5515], ["Ga", 0.0, 0.5, 0.5081], ["Ga", 0.1667, 0.8333, 0.5081], ["Ga", 0.0, 0.0, 0.5081], ["Ga", 0.1667, 0.3333, 0.5081], ["Ga", 0.3333, 0.6667, 0.5081], ["Ga", 0.3333, 0.1667, 0.5081], ["Ga", 0.5, 0.5, 0.5081], ["Ga", 0.6667, 0.8333, 0.5081], ["Ga", 0.5, 0.0, 0.5081], ["Ga", 0.6667, 0.3333, 0.5081], ["Ga", 0.8333, 0.6667, 0.5081], ["Ga", 0.8333, 0.1667, 0.5081], ["N", 0.1667, 0.6667, 0.4938], ["N", 0.3333, 1.0, 0.4938], ["N", 0.1667, 0.1667, 0.4938], ["N", 0.3333, 0.5, 0.4938], ["N", 0.5, 0.8333, 0.4938], ["N", 0.5, 0.3333, 0.4938], ["N", 0.6667, 0.6667, 0.4938], ["N", 0.8333, 1.0, 0.4938], ["N", 0.6667, 0.1667, 0.4938], ["N", 0.8333, 0.5, 0.4938], ["N", 0.0, 0.8333, 0.4938], ["N", 1.0, 0.3333, 0.4938], ["Ga", 0.1667, 0.6667, 0.4503], ["Ga", 0.3333, 1.0, 0.4503], ["Ga", 0.1667, 0.1667, 0.4503], ["Ga", 0.3333, 0.5, 0.4503], ["Ga", 0.5, 0.8333, 0.4503], ["Ga", 0.5, 0.3333, 0.4503], ["Ga", 0.6667, 0.6667, 0.4503], ["Ga", 0.8333, 1.0, 0.4503], ["Ga", 0.6667, 0.1667, 0.4503], ["Ga", 0.8333, 0.5, 0.4503], ["Ga", 0.0, 0.8333, 0.4503], ["Ga", 1.0, 0.3333, 0.4503], ["N", 0.0, 0.5, 0.4361], ["N", 0.1667, 0.8333, 0.4361], ["N", 0.0, 0.0, 0.4361], ["N", 0.1667, 0.3333, 0.4361], ["N", 0.3333, 0.6667, 0.4361], ["N", 0.3333, 0.1667, 0.4361], ["N", 0.5, 0.5, 0.4361], ["N", 0.6667, 0.8333, 0.4361], ["N", 0.5, 0.0, 0.4361], ["N", 0.6667, 0.3333, 0.4361], ["N", 0.8333, 0.6667, 0.4361], ["N", 0.8333, 0.1667, 0.4361], ["Ga", 0.0, 0.5, 0.3926], ["Ga", 0.1667, 0.8333, 0.3926], ["Ga", 0.0, 0.0, 0.3926], ["Ga", 0.1667, 0.3333, 0.3926], ["Ga", 0.3333, 0.6667, 0.3926], ["Ga", 0.3333, 0.1667, 0.3926], ["Ga", 0.5, 0.5, 0.3926], ["Ga", 0.6667, 0.8333, 0.3926], ["Ga", 0.5, 0.0, 0.3926], ["Ga", 0.6667, 0.3333, 0.3926], ["Ga", 0.8333, 0.6667, 0.3926], ["Ga", 0.8333, 0.1667, 0.3926], ["N", 0.1667, 0.6667, 0.3784], ["N", 0.3333, 1.0, 0.3784], ["N", 0.1667, 0.1667, 0.3784], ["N", 0.3333, 0.5, 0.3784], ["N", 0.5, 0.8333, 0.3784], ["N", 0.5, 0.3333, 0.3784], ["N", 0.6667, 0.6667, 0.3784], ["N", 0.8333, 1.0, 0.3784], ["N", 0.6667, 0.1667, 0.3784], ["N", 0.8333, 0.5, 0.3784], ["N", 0.0, 0.8333, 0.3784], ["N", 1.0, 0.3333, 0.3784], ["H", 0.3333, 1.0, 0.3557], ["H", 0.1667, 0.1667, 0.3557], ["H", 0.3333, 0.5, 0.3557], ["H", 0.5, 0.8333, 0.3557], ["H", 0.6667, 0.6667, 0.3557], ["H", 0.6667, 0.1667, 0.3557], ["H", 0.8333, 0.5, 0.3557], ["H", 0.0, 0.8333, 0.3557], ["H", 1.0, 0.3333, 0.3557], ["Ga", 0.9973, 0.501, 0.9988], ["Ga", 0.1665, 0.8359, 0.999], ["Ga", 0.0015, 0.0035, 0.0014], ["Ga", 0.1639, 0.3323, 0.9997], ["Ga", 0.3314, 0.6672, 0.9992], ["Ga", 0.3299, 0.168, 0.0005], ["Ga", 0.498, 0.5008, 0.0077], ["Ga", 0.6683, 0.8403, 0.0004], ["Ga", 0.4987, 0.9976, 0.9985], ["Ga", 0.66, 0.3276, 0.998], ["Ga", 0.8343, 0.6724, 0.9991], ["Ga", 0.8315, 0.1702, 0.9969], ["N", 0.1648, 0.6668, 0.0137], ["N", 0.3334, 0.002, 0.0137], ["N", 0.1663, 0.1695, 0.0154], ["N", 0.3305, 0.4998, 0.0146], ["N", 0.4983, 0.832, 0.0142], ["N", 0.4987, 0.334, 0.0146], ["N", 0.6661, 0.6696, 0.0138], ["N", 0.8345, 0.0059, 0.0141], ["N", 0.6636, 0.1647, 0.0138], ["N", 0.8278, 0.5, 0.0123], ["N", 0.9995, 0.8354, 0.0148], ["N", 0.9988, 0.3358, 0.0134], ["Ga", 0.166, 0.6665, 0.0571], ["Ga", 0.3336, 0.9998, 0.0571], ["Ga", 0.1667, 0.1672, 0.0581], ["Ga", 0.3309, 0.5, 0.0584], ["Ga", 0.4994, 0.8335, 0.0574], ["Ga", 0.5004, 0.3316, 0.0584], ["Ga", 0.6689, 0.6692, 0.0583], ["Ga", 0.8338, 0.002, 0.0573], ["Ga", 0.6666, 0.166, 0.0568], ["Ga", 0.8326, 0.4998, 0.0566], ["Ga", 0.0009, 0.834, 0.0577], ["Ga", 0.9989, 0.3332, 0.0569], ["N", 0.0, 0.5, 0.0719], ["N", 0.1667, 0.8333, 0.0719], ["N", 0.0, 0.0, 0.0719], ["N", 0.1667, 0.3333, 0.0719], ["N", 0.3333, 0.6667, 0.0719], ["N", 0.3333, 0.1667, 0.0719], ["N", 0.5, 0.5, 0.0719], ["N", 0.6667, 0.8333, 0.0719], ["N", 0.5, 0.0, 0.0719], ["N", 0.6667, 0.3333, 0.0719], ["N", 0.8333, 0.6667, 0.0719], ["N", 0.8333, 0.1667, 0.0719], ["Ga", 0.0, 0.5, 0.1154], ["Ga", 0.1667, 0.8333, 0.1154], ["Ga", 0.0, 0.0, 0.1154], ["Ga", 0.1667, 0.3333, 0.1154], ["Ga", 0.3333, 0.6667, 0.1154], ["Ga", 0.3333, 0.1667, 0.1154], ["Ga", 0.5, 0.5, 0.1154], ["Ga", 0.6667, 0.8333, 0.1154], ["Ga", 0.5, 0.0, 0.1154], ["Ga", 0.6667, 0.3333, 0.1154], ["Ga", 0.8333, 0.6667, 0.1154], ["Ga", 0.8333, 0.1667, 0.1154], ["N", 0.1667, 0.6667, 0.1297], ["N", 0.3333, 1.0, 0.1297], ["N", 0.1667, 0.1667, 0.1297], ["N", 0.3333, 0.5, 0.1297], ["N", 0.5, 0.8333, 0.1297], ["N", 0.5, 0.3333, 0.1297], ["N", 0.6667, 0.6667, 0.1297], ["N", 0.8333, 1.0, 0.1297], ["N", 0.6667, 0.1667, 0.1297], ["N", 0.8333, 0.5, 0.1297], ["N", 0.0, 0.8333, 0.1297], ["N", 1.0, 0.3333, 0.1297], ["Ga", 0.1667, 0.6667, 0.1731], ["Ga", 0.3333, 1.0, 0.1731], ["Ga", 0.1667, 0.1667, 0.1731], ["Ga", 0.3333, 0.5, 0.1731], ["Ga", 0.5, 0.8333, 0.1731], ["Ga", 0.5, 0.3333, 0.1731], ["Ga", 0.6667, 0.6667, 0.1731], ["Ga", 0.8333, 1.0, 0.1731], ["Ga", 0.6667, 0.1667, 0.1731], ["Ga", 0.8333, 0.5, 0.1731], ["Ga", 0.0, 0.8333, 0.1731], ["Ga", 1.0, 0.3333, 0.1731], ["N", 0.0, 0.5, 0.1874], ["N", 0.1667, 0.8333, 0.1874], ["N", 0.0, 0.0, 0.1874], ["N", 0.1667, 0.3333, 0.1874], ["N", 0.3333, 0.6667, 0.1874], ["N", 0.3333, 0.1667, 0.1874], ["N", 0.5, 0.5, 0.1874], ["N", 0.6667, 0.8333, 0.1874], ["N", 0.5, 0.0, 0.1874], ["N", 0.6667, 0.3333, 0.1874], ["N", 0.8333, 0.6667, 0.1874], ["N", 0.8333, 0.1667, 0.1874], ["Ga", 0.0, 0.5, 0.2309], ["Ga", 0.1667, 0.8333, 0.2309], ["Ga", 0.0, 0.0, 0.2309], ["Ga", 0.1667, 0.3333, 0.2309], ["Ga", 0.3333, 0.6667, 0.2309], ["Ga", 0.3333, 0.1667, 0.2309], ["Ga", 0.5, 0.5, 0.2309], ["Ga", 0.6667, 0.8333, 0.2309], ["Ga", 0.5, 0.0, 0.2309], ["Ga", 0.6667, 0.3333, 0.2309], ["Ga", 0.8333, 0.6667, 0.2309], ["Ga", 0.8333, 0.1667, 0.2309], ["N", 0.1667, 0.6667, 0.2451], ["N", 0.3333, 1.0, 0.2451], ["N", 0.1667, 0.1667, 0.2451], ["N", 0.3333, 0.5, 0.2451], ["N", 0.5, 0.8333, 0.2451], ["N", 0.5, 0.3333, 0.2451], ["N", 0.6667, 0.6667, 0.2451], ["N", 0.8333, 1.0, 0.2451], ["N", 0.6667, 0.1667, 0.2451], ["N", 0.8333, 0.5, 0.2451], ["N", 0.0, 0.8333, 0.2451], ["N", 1.0, 0.3333, 0.2451], ["H", 0.3333, 1.0, 0.2677], ["H", 0.1667, 0.1667, 0.2677], ["H", 0.3333, 0.5, 0.2677], ["H", 0.5, 0.8333, 0.2677], ["H", 0.6667, 0.6667, 0.2677], ["H", 0.6667, 0.1667, 0.2677], ["H", 0.8333, 0.5, 0.2677], ["H", 0.0, 0.8333, 0.2677], ["H", 1.0, 0.3333, 0.2677], ["O", 0.2327, 0.0379, 0.7821], ["Zr", 0.9876, 0.2313, 0.7482], ["Y", 0.582, 0.0907, 0.8585], ["Zr", 0.6702, 0.1557, 0.6886], ["O", 0.0678, 0.7404, 0.7813], ["Y", 0.0843, 0.9521, 0.8729], ["O", 0.252, 0.0826, 0.9055], ["O", 0.3059, 0.1398, 0.6657], ["O", 0.5914, 0.2563, 0.829], ["O", 0.4011, 0.8942, 0.8355], ["O", 0.9772, 0.0427, 0.9044], ["O", 0.2506, 0.0525, 0.8376], ["O", 0.8304, 0.2, 0.9572], ["O", 0.664, 0.3209, 0.6653], ["Zr", 0.7174, 0.5964, 0.8912], ["O", 0.6351, 0.197, 0.9017], ["O", 0.7822, 0.1804, 0.7298], ["O", 0.7343, 0.8216, 0.7216], ["Zr", 0.87, 0.8651, 0.6876], ["Zr", 0.291, 0.7465, 0.8723], ["O", 0.3266, 0.8079, 0.7795], ["O", 0.6865, 0.8574, 0.9595], ["O", 0.6797, 0.755, 0.9055], ["O", 0.907, 0.8593, 0.8416], ["Y", 0.3156, 0.9102, 0.6894], ["O", 0.7177, 0.5615, 0.8459], ["Y", 0.1616, 0.4878, 0.9294], ["Y", 0.0491, 0.9247, 0.7519], ["O", 0.6147, 0.9012, 0.8026], ["O", 0.8411, 0.0769, 0.7746], ["O", 0.9893, 0.5066, 0.9568], ["O", 0.3233, 0.1785, 0.9599], ["Y", 0.8335, 0.9841, 0.8196], ["O", 0.958, 0.3588, 0.9029], ["O", 0.011, 0.0204, 0.9602], ["O", 0.978, 0.4184, 0.7603], ["Zr", 0.1484, 0.6281, 0.7609], ["Zr", 0.2048, 0.5145, 0.6879], ["O", 0.3384, 0.6283, 0.8412], ["O", 0.7733, 0.0874, 0.853], ["O", 0.117, 0.7667, 0.8435], ["Zr", 0.6363, 0.9936, 0.7601], ["O", 0.0392, 0.4997, 0.6637], ["Y", 0.9004, 0.6929, 0.8171], ["Y", 0.9684, 0.2027, 0.8783], ["O", 0.4826, 0.97, 0.958], ["O", 0.3794, 0.5832, 0.7137], ["Zr", 0.2282, 0.1939, 0.8124], ["O", 0.6774, 0.8306, 0.6663], ["Y", 0.3498, 0.435, 0.7523], ["Zr", 0.5723, 0.4026, 0.6975], ["Zr", 0.0049, 0.6817, 0.9331], ["O", 0.1401, 0.8037, 0.6624], ["Zr", 0.4288, 0.7171, 0.8021], ["Zr", 0.5406, 0.7682, 0.7033], ["Y", 0.9616, 0.6222, 0.6891], ["O", 0.0588, 0.1549, 0.8364], ["Zr", 0.1682, 0.1694, 0.9331], ["O", 0.5248, 0.457, 0.8943], ["Y", 0.4435, 0.1091, 0.931], ["O", 0.0158, 0.0276, 0.663], ["O", 0.9387, 0.7829, 0.9039], ["O", 0.849, 0.7121, 0.9586], ["O", 0.5586, 0.2248, 0.7187], ["O", 0.78, 0.4738, 0.7149], ["O", 0.557, 0.1188, 0.7696], ["O", 0.9617, 0.7893, 0.715], ["O", 0.1924, 0.3445, 0.663], ["O", 0.1889, 0.3218, 0.8995], ["O", 0.1347, 0.6725, 0.9027], ["Y", 0.7534, 0.3573, 0.7542], ["O", 0.5186, 0.4843, 0.665], ["O", 0.8389, 0.6954, 0.663], ["O", 0.8102, 0.5112, 0.9142], ["O", 0.3566, 0.2808, 0.719], ["O", 0.3351, 0.6495, 0.959], ["O", 0.3571, 0.6973, 0.666], ["O", 0.1428, 0.3515, 0.7184], ["O", 0.8588, 0.821, 0.7818], ["O", 0.6277, 0.2945, 0.9581], ["O", 0.5792, 0.5297, 0.7322], ["O", 0.4368, 0.9139, 0.8943], ["O", 0.1724, 0.331, 0.9589], ["Zr", 0.6761, 0.6849, 0.7612], ["Zr", 0.7917, 0.3205, 0.9301], ["O", 0.1496, 0.8235, 0.9588], ["O", 0.1447, 0.2413, 0.7742], ["O", 0.2529, 0.995, 0.7255], ["O", 0.5434, 0.7746, 0.7535], ["Zr", 0.4014, 0.1489, 0.7506], ["Y", 0.4998, 0.8062, 0.9314], ["Y", 0.3639, 0.4709, 0.8734], ["O", 0.5043, 0.0216, 0.6622], ["O", 0.3493, 0.6316, 0.8994], ["O", 0.7338, 0.517, 0.7847], ["O", 0.5268, 0.5945, 0.7927], ["Zr", 0.2485, 0.8947, 0.8119], ["O", 0.5368, 0.9456, 0.7141], ["O", 0.8168, 0.1633, 0.664], ["O", 0.3758, 0.364, 0.8327], ["Zr", 0.8455, 0.8693, 0.9336], ["Zr", 0.1818, 0.1891, 0.6905], ["Zr", 0.574, 0.4114, 0.8169], ["O", 0.2653, 0.5532, 0.7764], ["O", 0.0165, 0.0709, 0.7211], ["O", 0.4283, 0.3049, 0.7793], ["O", 0.1605, 0.6544, 0.7163]]}, "structure_after_r2scan": {"lattice_angstrom": [[9.567, 5.524, 0.0], [-9.567, 5.524, 0.0], [0.0, 0.0, 45.002]], "sites_fractional": [["Ga", 0.0061, 0.4981, 0.6228], ["Ga", 0.1631, 0.8299, 0.6234], ["Ga", 0.0059, 0.004, 0.6215], ["Ga", 0.1704, 0.3342, 0.6211], ["Ga", 0.3385, 0.6722, 0.6244], ["Ga", 0.3363, 0.1694, 0.6252], ["Ga", 0.5038, 0.5004, 0.6257], ["Ga", 0.669, 0.8335, 0.6251], ["Ga", 0.4996, 0.0025, 0.6225], ["Ga", 0.6665, 0.3307, 0.6241], ["Ga", 0.8335, 0.6704, 0.622], ["Ga", 0.8335, 0.1655, 0.6237], ["N", 0.1708, 0.6666, 0.6089], ["N", 0.3307, 0.0002, 0.6098], ["N", 0.172, 0.1692, 0.6084], ["N", 0.3388, 0.5047, 0.6102], ["N", 0.5044, 0.8364, 0.6101], ["N", 0.5022, 0.3344, 0.6098], ["N", 0.6654, 0.6671, 0.6093], ["N", 0.8347, 0.9991, 0.6097], ["N", 0.6679, 0.1671, 0.6087], ["N", 0.8365, 0.5006, 0.6108], ["N", 0.0012, 0.8353, 0.6082], ["N", 0.0007, 0.3301, 0.6088], ["Ga", 0.1677, 0.667, 0.5658], ["Ga", 0.3327, 0.0004, 0.5663], ["Ga", 0.168, 0.1669, 0.5654], ["Ga", 0.3352, 0.5015, 0.5663], ["Ga", 0.5008, 0.8336, 0.5662], ["Ga", 0.5, 0.3335, 0.5664], ["Ga", 0.6657, 0.6666, 0.5661], ["Ga", 0.8329, 0.9996, 0.5661], ["Ga", 0.6669, 0.167, 0.5657], ["Ga", 0.8335, 0.4997, 0.5664], ["Ga", 0.0005, 0.8337, 0.5653], ["Ga", 0.9996, 0.3325, 0.5655], ["N", 0.0, 0.5, 0.5515], ["N", 0.1667, 0.8333, 0.5515], ["N", 0.0, 0.0, 0.5515], ["N", 0.1667, 0.3333, 0.5515], ["N", 0.3333, 0.6667, 0.5515], ["N", 0.3333, 0.1667, 0.5515], ["N", 0.5, 0.5, 0.5515], ["N", 0.6667, 0.8333, 0.5515], ["N", 0.5, 0.0, 0.5515], ["N", 0.6667, 0.3333, 0.5515], ["N", 0.8333, 0.6667, 0.5515], ["N", 0.8333, 0.1667, 0.5515], ["Ga", 0.0, 0.5, 0.5081], ["Ga", 0.1667, 0.8333, 0.5081], ["Ga", 0.0, 0.0, 0.5081], ["Ga", 0.1667, 0.3333, 0.5081], ["Ga", 0.3333, 0.6667, 0.5081], ["Ga", 0.3333, 0.1667, 0.5081], ["Ga", 0.5, 0.5, 0.5081], ["Ga", 0.6667, 0.8333, 0.5081], ["Ga", 0.5, 0.0, 0.5081], ["Ga", 0.6667, 0.3333, 0.5081], ["Ga", 0.8333, 0.6667, 0.5081], ["Ga", 0.8333, 0.1667, 0.5081], ["N", 0.1667, 0.6667, 0.4938], ["N", 0.3333, 1.0, 0.4938], ["N", 0.1667, 0.1667, 0.4938], ["N", 0.3333, 0.5, 0.4938], ["N", 0.5, 0.8333, 0.4938], ["N", 0.5, 0.3333, 0.4938], ["N", 0.6667, 0.6667, 0.4938], ["N", 0.8333, 1.0, 0.4938], ["N", 0.6667, 0.1667, 0.4938], ["N", 0.8333, 0.5, 0.4938], ["N", 0.0, 0.8333, 0.4938], ["N", 1.0, 0.3333, 0.4938], ["Ga", 0.1667, 0.6667, 0.4503], ["Ga", 0.3333, 1.0, 0.4503], ["Ga", 0.1667, 0.1667, 0.4503], ["Ga", 0.3333, 0.5, 0.4503], ["Ga", 0.5, 0.8333, 0.4503], ["Ga", 0.5, 0.3333, 0.4503], ["Ga", 0.6667, 0.6667, 0.4503], ["Ga", 0.8333, 1.0, 0.4503], ["Ga", 0.6667, 0.1667, 0.4503], ["Ga", 0.8333, 0.5, 0.4503], ["Ga", 0.0, 0.8333, 0.4503], ["Ga", 1.0, 0.3333, 0.4503], ["N", 0.0, 0.5, 0.4361], ["N", 0.1667, 0.8333, 0.4361], ["N", 0.0, 0.0, 0.4361], ["N", 0.1667, 0.3333, 0.4361], ["N", 0.3333, 0.6667, 0.4361], ["N", 0.3333, 0.1667, 0.4361], ["N", 0.5, 0.5, 0.4361], ["N", 0.6667, 0.8333, 0.4361], ["N", 0.5, 0.0, 0.4361], ["N", 0.6667, 0.3333, 0.4361], ["N", 0.8333, 0.6667, 0.4361], ["N", 0.8333, 0.1667, 0.4361], ["Ga", 0.0, 0.5, 0.3926], ["Ga", 0.1667, 0.8333, 0.3926], ["Ga", 0.0, 0.0, 0.3926], ["Ga", 0.1667, 0.3333, 0.3926], ["Ga", 0.3333, 0.6667, 0.3926], ["Ga", 0.3333, 0.1667, 0.3926], ["Ga", 0.5, 0.5, 0.3926], ["Ga", 0.6667, 0.8333, 0.3926], ["Ga", 0.5, 0.0, 0.3926], ["Ga", 0.6667, 0.3333, 0.3926], ["Ga", 0.8333, 0.6667, 0.3926], ["Ga", 0.8333, 0.1667, 0.3926], ["N", 0.1667, 0.6667, 0.3784], ["N", 0.3333, 1.0, 0.3784], ["N", 0.1667, 0.1667, 0.3784], ["N", 0.3333, 0.5, 0.3784], ["N", 0.5, 0.8333, 0.3784], ["N", 0.5, 0.3333, 0.3784], ["N", 0.6667, 0.6667, 0.3784], ["N", 0.8333, 1.0, 0.3784], ["N", 0.6667, 0.1667, 0.3784], ["N", 0.8333, 0.5, 0.3784], ["N", 0.0, 0.8333, 0.3784], ["N", 1.0, 0.3333, 0.3784], ["H", 0.3333, 1.0, 0.3557], ["H", 0.1667, 0.1667, 0.3557], ["H", 0.3333, 0.5, 0.3557], ["H", 0.5, 0.8333, 0.3557], ["H", 0.6667, 0.6667, 0.3557], ["H", 0.6667, 0.1667, 0.3557], ["H", 0.8333, 0.5, 0.3557], ["H", 0.0, 0.8333, 0.3557], ["H", 1.0, 0.3333, 0.3557], ["Ga", 0.997, 0.4996, 0.9989], ["Ga", 0.1655, 0.834, 0.999], ["Ga", 0.0005, 0.0016, 0.0015], ["Ga", 0.1636, 0.3305, 0.9999], ["Ga", 0.3306, 0.6655, 0.9994], ["Ga", 0.3294, 0.1663, 0.0003], ["Ga", 0.498, 0.5, 0.0074], ["Ga", 0.6676, 0.8388, 0.0005], ["Ga", 0.498, 0.9961, 0.9984], ["Ga", 0.6598, 0.326, 0.9979], ["Ga", 0.8341, 0.6707, 0.9993], ["Ga", 0.8308, 0.169, 0.9972], ["N", 0.1643, 0.6656, 0.0138], ["N", 0.3328, 0.0004, 0.0136], ["N", 0.1658, 0.1677, 0.0153], ["N", 0.3302, 0.4982, 0.0147], ["N", 0.4979, 0.8307, 0.0143], ["N", 0.4984, 0.3327, 0.0144], ["N", 0.6663, 0.6687, 0.014], ["N", 0.834, 0.0046, 0.0141], ["N", 0.663, 0.1633, 0.0139], ["N", 0.8277, 0.4984, 0.0124], ["N", 0.9993, 0.8342, 0.0149], ["N", 0.9987, 0.3346, 0.0135], ["Ga", 0.1659, 0.6665, 0.057], ["Ga", 0.3335, 0.9994, 0.057], ["Ga", 0.1666, 0.1669, 0.058], ["Ga", 0.3309, 0.4998, 0.0583], ["Ga", 0.4995, 0.8335, 0.0573], ["Ga", 0.5002, 0.3313, 0.0582], ["Ga", 0.6687, 0.6689, 0.0582], ["Ga", 0.8339, 0.002, 0.0573], ["Ga", 0.6663, 0.1656, 0.0568], ["Ga", 0.8325, 0.4994, 0.0565], ["Ga", 0.0007, 0.8337, 0.0577], ["Ga", 0.9991, 0.3332, 0.0569], ["N", 0.0, 0.5, 0.0719], ["N", 0.1667, 0.8333, 0.0719], ["N", 0.0, 0.0, 0.0719], ["N", 0.1667, 0.3333, 0.0719], ["N", 0.3333, 0.6667, 0.0719], ["N", 0.3333, 0.1667, 0.0719], ["N", 0.5, 0.5, 0.0719], ["N", 0.6667, 0.8333, 0.0719], ["N", 0.5, 0.0, 0.0719], ["N", 0.6667, 0.3333, 0.0719], ["N", 0.8333, 0.6667, 0.0719], ["N", 0.8333, 0.1667, 0.0719], ["Ga", 0.0, 0.5, 0.1154], ["Ga", 0.1667, 0.8333, 0.1154], ["Ga", 0.0, 0.0, 0.1154], ["Ga", 0.1667, 0.3333, 0.1154], ["Ga", 0.3333, 0.6667, 0.1154], ["Ga", 0.3333, 0.1667, 0.1154], ["Ga", 0.5, 0.5, 0.1154], ["Ga", 0.6667, 0.8333, 0.1154], ["Ga", 0.5, 0.0, 0.1154], ["Ga", 0.6667, 0.3333, 0.1154], ["Ga", 0.8333, 0.6667, 0.1154], ["Ga", 0.8333, 0.1667, 0.1154], ["N", 0.1667, 0.6667, 0.1297], ["N", 0.3333, 1.0, 0.1297], ["N", 0.1667, 0.1667, 0.1297], ["N", 0.3333, 0.5, 0.1297], ["N", 0.5, 0.8333, 0.1297], ["N", 0.5, 0.3333, 0.1297], ["N", 0.6667, 0.6667, 0.1297], ["N", 0.8333, 1.0, 0.1297], ["N", 0.6667, 0.1667, 0.1297], ["N", 0.8333, 0.5, 0.1297], ["N", 0.0, 0.8333, 0.1297], ["N", 1.0, 0.3333, 0.1297], ["Ga", 0.1667, 0.6667, 0.1731], ["Ga", 0.3333, 1.0, 0.1731], ["Ga", 0.1667, 0.1667, 0.1731], ["Ga", 0.3333, 0.5, 0.1731], ["Ga", 0.5, 0.8333, 0.1731], ["Ga", 0.5, 0.3333, 0.1731], ["Ga", 0.6667, 0.6667, 0.1731], ["Ga", 0.8333, 1.0, 0.1731], ["Ga", 0.6667, 0.1667, 0.1731], ["Ga", 0.8333, 0.5, 0.1731], ["Ga", 0.0, 0.8333, 0.1731], ["Ga", 1.0, 0.3333, 0.1731], ["N", 0.0, 0.5, 0.1874], ["N", 0.1667, 0.8333, 0.1874], ["N", 0.0, 0.0, 0.1874], ["N", 0.1667, 0.3333, 0.1874], ["N", 0.3333, 0.6667, 0.1874], ["N", 0.3333, 0.1667, 0.1874], ["N", 0.5, 0.5, 0.1874], ["N", 0.6667, 0.8333, 0.1874], ["N", 0.5, 0.0, 0.1874], ["N", 0.6667, 0.3333, 0.1874], ["N", 0.8333, 0.6667, 0.1874], ["N", 0.8333, 0.1667, 0.1874], ["Ga", 0.0, 0.5, 0.2309], ["Ga", 0.1667, 0.8333, 0.2309], ["Ga", 0.0, 0.0, 0.2309], ["Ga", 0.1667, 0.3333, 0.2309], ["Ga", 0.3333, 0.6667, 0.2309], ["Ga", 0.3333, 0.1667, 0.2309], ["Ga", 0.5, 0.5, 0.2309], ["Ga", 0.6667, 0.8333, 0.2309], ["Ga", 0.5, 0.0, 0.2309], ["Ga", 0.6667, 0.3333, 0.2309], ["Ga", 0.8333, 0.6667, 0.2309], ["Ga", 0.8333, 0.1667, 0.2309], ["N", 0.1667, 0.6667, 0.2451], ["N", 0.3333, 1.0, 0.2451], ["N", 0.1667, 0.1667, 0.2451], ["N", 0.3333, 0.5, 0.2451], ["N", 0.5, 0.8333, 0.2451], ["N", 0.5, 0.3333, 0.2451], ["N", 0.6667, 0.6667, 0.2451], ["N", 0.8333, 1.0, 0.2451], ["N", 0.6667, 0.1667, 0.2451], ["N", 0.8333, 0.5, 0.2451], ["N", 0.0, 0.8333, 0.2451], ["N", 1.0, 0.3333, 0.2451], ["H", 0.3333, 1.0, 0.2677], ["H", 0.1667, 0.1667, 0.2677], ["H", 0.3333, 0.5, 0.2677], ["H", 0.5, 0.8333, 0.2677], ["H", 0.6667, 0.6667, 0.2677], ["H", 0.6667, 0.1667, 0.2677], ["H", 0.8333, 0.5, 0.2677], ["H", 0.0, 0.8333, 0.2677], ["H", 1.0, 0.3333, 0.2677], ["O", 0.2215, 0.0181, 0.7823], ["Zr", 0.9761, 0.2116, 0.7486], ["Y", 0.5775, 0.0765, 0.8584], ["Zr", 0.6578, 0.136, 0.6887], ["O", 0.0591, 0.7199, 0.7814], ["Y", 0.0765, 0.9482, 0.8723], ["O", 0.2439, 0.0731, 0.9056], ["O", 0.3333, 0.1884, 0.6662], ["O", 0.5878, 0.2401, 0.8285], ["O", 0.3953, 0.8809, 0.836], ["O", 0.9718, 0.0376, 0.9047], ["O", 0.2452, 0.0339, 0.8376], ["O", 0.8262, 0.1944, 0.9575], ["O", 0.6524, 0.307, 0.6652], ["Zr", 0.7179, 0.5934, 0.8904], ["O", 0.6306, 0.1856, 0.9017], ["O", 0.7712, 0.1587, 0.7297], ["O", 0.7294, 0.7969, 0.7222], ["Zr", 0.8708, 0.8601, 0.6883], ["Zr", 0.287, 0.735, 0.8722], ["O", 0.3178, 0.7846, 0.7798], ["O", 0.6822, 0.8495, 0.9598], ["O", 0.678, 0.7513, 0.9052], ["O", 0.8907, 0.8333, 0.8431], ["Y", 0.3092, 0.8642, 0.6926], ["O", 0.707, 0.5414, 0.8456], ["Y", 0.1588, 0.4807, 0.9292], ["Y", 0.04, 0.9047, 0.7522], ["O", 0.6059, 0.8807, 0.8026], ["O", 0.8328, 0.0569, 0.7749], ["O", 0.9869, 0.5015, 0.9571], ["O", 0.3196, 0.1718, 0.9598], ["Y", 0.8238, 0.9628, 0.82], ["O", 0.9546, 0.3498, 0.9032], ["O", 0.0072, 0.0135, 0.9605], ["O", 0.9663, 0.3975, 0.7604], ["Zr", 0.1379, 0.607, 0.7614], ["Zr", 0.1926, 0.4991, 0.6882], ["O", 0.3356, 0.6137, 0.8414], ["O", 0.7705, 0.0752, 0.8528], ["O", 0.1101, 0.7473, 0.8429], ["Zr", 0.6287, 0.9697, 0.7596], ["O", 0.0316, 0.4924, 0.6636], ["Y", 0.8927, 0.6733, 0.8175], ["Y", 0.9655, 0.1961, 0.8776], ["O", 0.4791, 0.9648, 0.9581], ["O", 0.3611, 0.5641, 0.7153], ["Zr", 0.2234, 0.1752, 0.8125], ["O", 0.6797, 0.8269, 0.6669], ["Y", 0.3391, 0.4139, 0.7531], ["Zr", 0.5453, 0.3741, 0.6953], ["Zr", 0.0027, 0.6756, 0.933], ["O", 0.1411, 0.8001, 0.6634], ["Zr", 0.4217, 0.6944, 0.8016], ["Zr", 0.5375, 0.7366, 0.7036], ["Y", 0.9459, 0.606, 0.6889], ["O", 0.0533, 0.127, 0.8381], ["Zr", 0.1629, 0.1623, 0.9333], ["O", 0.5261, 0.4568, 0.8966], ["Y", 0.4378, 0.1006, 0.9304], ["O", 0.0231, 0.0217, 0.663], ["O", 0.9368, 0.7788, 0.9044], ["O", 0.846, 0.7057, 0.9588], ["O", 0.5491, 0.2057, 0.7187], ["O", 0.7649, 0.4557, 0.7143], ["O", 0.5445, 0.0911, 0.7689], ["O", 0.9541, 0.7732, 0.7152], ["O", 0.1823, 0.3382, 0.6625], ["O", 0.1857, 0.3146, 0.8996], ["O", 0.1324, 0.6633, 0.9031], ["Y", 0.7416, 0.3383, 0.7529], ["O", 0.5219, 0.4981, 0.6665], ["O", 0.8419, 0.6949, 0.6626], ["O", 0.8092, 0.5059, 0.9135], ["O", 0.3374, 0.2537, 0.7211], ["O", 0.3317, 0.6436, 0.9593], ["O", 0.3485, 0.6821, 0.667], ["O", 0.1301, 0.3289, 0.7177], ["O", 0.8502, 0.7997, 0.7824], ["O", 0.6259, 0.2906, 0.9581], ["O", 0.5611, 0.5055, 0.7311], ["O", 0.4305, 0.9034, 0.8946], ["O", 0.1688, 0.3247, 0.9592], ["Zr", 0.67, 0.6568, 0.7611], ["Zr", 0.7871, 0.3134, 0.9298], ["O", 0.146, 0.818, 0.959], ["O", 0.1328, 0.2226, 0.7751], ["O", 0.249, 0.9622, 0.7269], ["O", 0.5374, 0.7487, 0.7539], ["Zr", 0.3911, 0.1244, 0.7504], ["Y", 0.4953, 0.7989, 0.9314], ["Y", 0.3636, 0.4609, 0.8738], ["O", 0.4886, 0.0049, 0.6635], ["O", 0.3465, 0.6222, 0.8995], ["O", 0.7248, 0.4995, 0.7837], ["O", 0.5186, 0.5708, 0.7928], ["Zr", 0.2419, 0.8754, 0.8118], ["O", 0.5351, 0.9172, 0.7137], ["O", 0.8095, 0.1554, 0.6641], ["O", 0.3699, 0.3431, 0.8342], ["Zr", 0.8415, 0.8626, 0.9337], ["Zr", 0.1728, 0.1843, 0.6903], ["Zr", 0.5649, 0.3924, 0.8165], ["O", 0.2526, 0.5295, 0.7775], ["O", 0.0064, 0.0502, 0.7209], ["O", 0.4178, 0.2815, 0.7801], ["O", 0.1465, 0.635, 0.7166]]}, "definitions": "The barrier for holes is the channel's valence edge less the insulator's, and that for electrons is the insulator's conduction edge less the channel's. By our own rule, the glass's valence edge passes over one filled level for every 20 anions, which in oxides usually puts it 0.2 to 0.7 eV under the highest, and with nitrogen can put it further. Its conduction edge passes over up to as many empty levels that are spread over fewer than ten atoms.", "notes_on_the_results": {"known_limit": "Against 12 measured cases on GaN and SiC, ten of this method's conduction edges were within about 0.8 eV, as often high as low. MgO's was about 3 eV too low, and that of an oxide of Al and Ti 1.5 eV too high. So a change in the barrier for electrons between insulators was no better than predicting none. "}, "run_times": ["r²SCAN and HSE06 on the channel's crystal (4 atoms): 11 s on 16 vCPUs (Intel Xeon).", "melt, quench and vibrations of the glass with PET-MAD, 6 runs (98 atoms): 1,517 to 1,562 s each on 4 vCPUs (AMD EPYC).", "r²SCAN relaxation of the glass in the DFT code, 6 runs (98 atoms): 111 to 409 s each on 16 vCPUs (AMD EPYC).", "levels of the glass in the DFT code, once with HSE06 and twice with dielectric-dependent PBE0, 6 runs (98 atoms): 197 to 481 s each on 16 vCPUs (AMD EPYC, Intel Xeon).", "melt and quench of the insulator on the channel with PET-MAD, 10 runs (275 atoms): 709 to 1,829 s each on 16 vCPUs (AMD EPYC, Intel Xeon).", "r²SCAN relaxation of the stack in the DFT code, 10 runs (365 atoms): 313 to 678 s each on 16 vCPUs (AMD EPYC, Intel Xeon)."]}